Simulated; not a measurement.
{"formula": "MgMnCr2Se6", "space_group": "R3", "property": "Bader charges", "method": {"name": "r²SCAN, with Bader's analysis of the density", "program": "our DFT code", "known_error": "In our tests on over 100 crystals, our DFT code's and VASP's mean charges of an element differed by 0.01 e in the median, and by about 0.3 e at most, in perchlorates, where our DFT code's match a calculation with all the electrons."}, "notes": ["A Bader charge is not an oxidation state: in a salt it's usually smaller, and in an alloy it also counts how the atoms share the space.", "Our own script averages the atoms' charges, and gives any maximum of the density on a bond between two like atoms of a non-metal or metalloid to those atoms.", "Electrons between the atoms, as in an electride, count as an atom's unless the density has a maximum there.", "The remaining notes are on the crystal's structure and ground state.", "r²SCAN can give a metal moments that are too large, or that the real one lacks, and can choose the wrong order."], "caution": "The crystal's structure or ground state is in some doubt; see the notes after the results.", "structure": {"cell": {"a": 6.44, "c": 17.253}, "sites": [["Mg", "3a", 0, 0, 0], ["Mn", "3a", 0, 0, 0.4903], ["Cr", "3a", 0, 0, 0.3007], ["Cr", "3a", 0, 0, 0.8065], ["Se", "9b", 0.0178, 0.6706, 0.5628], ["Se", "9b", 0.0213, 0.3743, 0.0656]], "relaxed_in": "r²SCAN", "starting_structure": "a calculated one from the Alexandria database"}, "values": {"mean_charges_e": {"Mg": 1.67, "Mn": 1.19, "Cr": 1.26, "Se": -0.9}, "mean_basin_volumes_Å3": {"Mg": 5.9, "Mn": 10.6, "Cr": 10.9, "Se": 28.0}}, "ground_state": {"method": "r²SCAN", "program": "our DFT code", "energy_above_hull_meV_per_atom": 88, "magnetic_order": "ferromagnetic"}, "notes_on_the_results": {"notes": ["The remaining notes are on the crystal's structure and ground state.", "The ground state's bands, in r²SCAN, touch or overlap only slightly, and that functional can close a real gap."]}, "run_times": {"this_property": ["Our DFT code, r²SCAN single point with Bader charges (10 atoms, 448 k-points, spin-polarised): 49 s on 16 vCPUs (AMD EPYC)."]}}